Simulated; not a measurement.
{"formula": "Cr5Si3", "space_group": "I4/mcm", "property": "magnetic moments under pressure", "method": {"name": "r²SCAN, from cells of slightly less and more volume with the shape and atoms relaxed, at 0 K", "program": "dft", "known_error": "In our tests of r²SCAN on three strongly magnetic metals, the net moment's fall with pressure was within 12% of the measured one in two of them, but three times too small in YFe₂, and in 29 crystals whose d ln m/d ln V was 1 or more, another meta-GGA found no magnetic order in half, and typically differed by a factor of two in the rest."}, "notes": ["r²SCAN can give V, Cr or Mn moments that are too large, or that the real metal lacks, and may then make it far too soft. In one test, on ten metals in which a third or more of the atoms were of those elements and had at least 1 μB, three bulk moduli were 24 to 43% below the measured ones, and the rest within 18%.", "The remaining notes are on the crystal's structure and ground state.", "A real form can lie above another if it is made at high pressure or temperature. DFT can also misrank two forms, as r²SCAN puts rutile above anatase, and hcp Co above bcc.", "r²SCAN puts the magnetic metals Cr, Fe and Co too low in energy beside many of their compounds, so one that has been made can seem unstable, most of all where that element is among its competing phases.", "r²SCAN can give a metal moments that are too large, or that the real one lacks, and can choose the wrong order."], "caution": "The crystal's structure or ground state is in some doubt; see the notes after the results.", "values": {"log_moment_slope_with_log_volume": 3.21, "hydrostatic_bulk_modulus_GPa": 140}, "structure": {"cell": {"a": 9.171, "c": 4.637}, "sites": [["Cr", "4b", 0, 0.5, 0.25], ["Cr", "16k", 0.078, 0.2262, 0], ["Si", "4a", 0, 0, 0.25], ["Si", "8h", 0.1647, 0.6647, 0]], "relaxed_in": "r²SCAN", "starting_structure": "a measured one from the Crystallography Open Database"}, "ground_state": {"method": "r²SCAN", "program": "dft", "energy_above_hull_meV_per_atom": 26, "magnetic_order": "antiferromagnetic"}, "notes_on_the_results": {"notes": ["With 2% less and more volume (steps of 0.02 in ln V), and the shape and atoms relaxed, in the same magnetic order, the pressure changes by +2.94 and −2.65 GPa, which is a bulk modulus of 140 GPa. Each 1% of volume changes a by 0.32%, as a mean over directions in its plane, and c by 0.36%.", "The integral of the spin density's size, which is 1.12 μB per atom, changes by −6.50% when squeezed and by +6.35% when stretched, so d ln m/d ln V is 3.21.", "The remaining notes are on the crystal's structure and ground state.", "The crystal lies 26 meV per atom above another structure of this formula, one built by analogy with a form of Mn₅Si₃, in space group P6_3/mcm.", "In its magnetic order, a distortion strains the crystal by up to 0.6% and shifts atoms by up to 0.04 Å, which is averaged out in the structure that is given."]}, "run_times": {"this_property": ["r²SCAN relaxation in a fixed cell, 6 runs (16 atoms, 540 k-points, spin-polarised): from 99 s (1 step) to 5.0 min (3 steps) on 16 vCPUs (AMD EPYC), summing to 19 min."]}}